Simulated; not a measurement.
{"formula": "LaRuPtGe2", "space_group": "P4/nmm", "property": "electric field gradients and quadrupole couplings", "method": {"name": "r²SCAN", "program": "dft", "known_error": "These runs use's own PAW data, which differ from the ground state's."}, "notes": ["The gradients are for atoms at rest. Vzz is the tensor's principal value of largest size. A coupling is the size of eQVzz/h, for the isotope's tabulated quadrupole moment Q (Stone, IAEA, INDC(NDS)-0833, 2021). A site's number counts its element's sites in the structure's order.", "Spin–orbit coupling is left out, which can move the gradients at and beside Pt. In our tests it moved some heavy elements' by next to nothing, and Bi's in Bi₂Se₃ by over half.", "We haven't compared a gradient at Pt with measurement, so the known error doesn't cover it."], "caution": "Some of these results are doubtful; see the notes after them.", "structure": {"origin_choice": 2, "cell": {"a": 4.383, "c": 9.892}, "sites": [["La", "2c", 0.25, 0.25, 0.2467], ["Ru", "2a", 0.75, 0.25, 0], ["Pt", "2c", 0.25, 0.25, 0.6264], ["Ge", "2b", 0.75, 0.25, 0.5], ["Ge", "2c", 0.25, 0.25, 0.8851]], "relaxed_in": "r²SCAN", "starting_structure": "a guess, made by putting other elements into another crystal's structure, and relaxing or resizing it with learned potentials"}, "values": {"sites": {"La": {"Vzz_1e21_V_per_m2": -0.55, "asymmetry": 0.0, "isotope": "139La", "quadrupole_coupling_size_MHz": 2.71, "highest_NQR_line_MHz": 0.582}, "Ru": {"Vzz_1e21_V_per_m2": 8.5, "asymmetry": 0.0, "isotope": "101Ru", "quadrupole_coupling_size_MHz": 94.6, "highest_NQR_line_MHz": 28.4}, "Pt": {"Vzz_1e21_V_per_m2": -4.41, "asymmetry": 0.0, "Vzz_axis": "along c (towards a neighbouring Ge)"}, "Ge1": {"Vzz_1e21_V_per_m2": -7.97, "asymmetry": 0.0, "isotope": "73Ge", "quadrupole_coupling_size_MHz": 37.8, "highest_NQR_line_MHz": 6.29}, "Ge2": {"Vzz_1e21_V_per_m2": 1.04, "asymmetry": 0.0, "isotope": "73Ge", "quadrupole_coupling_size_MHz": 4.94, "highest_NQR_line_MHz": 0.823}}}, "ground_state": {"method": "r²SCAN", "program": "dft", "energy_above_hull_meV_per_atom": 3, "magnetic_order": "none"}, "notes_on_the_results": {"notes": ["By Löwdin's projections in the DFT code, Pt's d orbitals hold 8.94 electrons, and dxy + dx²−y² − (dxz + dyz)/2 − dz² is −0.08, with z along the axis of Vzz. These counts move charge from anions to cations, so they compare only between sites with like neighbours, and to about 0.03 electron. A positive imbalance makes Vzz more positive, but uneven p orbitals, which aren't counted, often outweigh it.", "The gradient at Pt is what is left of large parts that cancel.", "At La, Ru, Ge1 and Ge2, a coarser mesh of k-points may change the gradient by up to a quarter, or by 0.04 × 10²¹ V/m² where it is small."]}, "run_times": {"this_property": ["r²SCAN single point with electric field gradients (10 atoms, 2,028 k-points): 2.1 min on 4 vCPUs (Intel Xeon).", "r²SCAN single point with electric field gradients on a coarser k-mesh as a check (10 atoms, 968 k-points): 58 s on 4 vCPUs (Intel Xeon).", "r²SCAN single point (10 atoms, 486 k-points): 31 s on 4 vCPUs (AMD EPYC).", "Together these used 14 vCPU-minutes."]}}